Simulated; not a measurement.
{"formula": "KNi3AlSi3O10(OH)2", "space_group": "P1", "property": "electric field gradients and quadrupole couplings", "method": {"name": "r²SCAN+U (U = 2.4 eV on Ni)", "program": "our DFT code", "known_error": "In our tests on 74 crystals, none a known magnet or with a U, 83 quadrupole couplings lay typically 10% from the measured ones, but small ones can be far off, and in four salts with nearly degenerate d orbitals Fe's Mössbauer splittings were mostly 1.6 to 3 times too large."}, "notes": ["The gradients are for atoms at rest. Vzz is the tensor's principal value of largest size. A coupling is the size of eQVzz/h, for the isotope's tabulated quadrupole moment Q (Stone, IAEA, INDC(NDS)-0833, 2021). A site's number counts its element's sites in the structure's order.", "The gradients are those of the magnetic state, whose order, uneven filling of the orbitals or slight distortion can give a site a gradient or an asymmetry that the structure's symmetry forbids. Where it makes a site's atoms differ, the largest is given. An NQR line leaves out the hyperfine field of that order, which would split it.", "Our tests had no ²H. Where water or a CH₃, NH₃ or NH₄ group turns, a measured coupling is an average, and can be far smaller.", "The remaining notes are on the crystal's structure and ground state.", "In our tests on oxides of divalent Mn or Ni, the gap in r²SCAN with a U was mostly too narrow, by up to 1.8 eV.", "r²SCAN+U can choose the wrong magnetic order, or give one to a crystal that really has none."], "caution": "Some of these results are doubtful; see the notes after them.", "values": {"sites": {"K": {"Vzz_1e21_V_per_m2": 0.95, "asymmetry": 0.05, "isotope": "39K", "quadrupole_coupling_size_MHz": 1.38, "highest_NQR_line_MHz": 0.693}, "Ni1": {"Vzz_1e21_V_per_m2": 3.03, "asymmetry": 0.31, "isotope": "61Ni", "quadrupole_coupling_size_MHz": 11.9, "highest_NQR_line_MHz": 6.03}, "Ni2": {"Vzz_1e21_V_per_m2": -1.33, "asymmetry": 0.49, "isotope": "61Ni", "quadrupole_coupling_size_MHz": 5.21, "highest_NQR_line_MHz": 2.71}, "Ni3": {"Vzz_1e21_V_per_m2": -3.39, "asymmetry": 0.78, "isotope": "61Ni", "quadrupole_coupling_size_MHz": 13.3, "highest_NQR_line_MHz": 7.3}, "Al": {"Vzz_1e21_V_per_m2": -0.43, "asymmetry": 0.03, "Vzz_axis": "towards a neighbouring O", "isotope": "27Al", "quadrupole_coupling_size_MHz": 1.53, "highest_NQR_line_MHz": 0.458}, "H1": {"Vzz_1e21_V_per_m2": 4.73, "asymmetry": 0.0, "isotope": "2H", "quadrupole_coupling_size_MHz": 0.327, "highest_NQR_line_MHz": 0.245}, "H2": {"Vzz_1e21_V_per_m2": 4.52, "asymmetry": 0.0, "isotope": "2H", "quadrupole_coupling_size_MHz": 0.313, "highest_NQR_line_MHz": 0.235}, "Si1": {"Vzz_1e21_V_per_m2": -2.0, "asymmetry": 0.02}, "Si2": {"Vzz_1e21_V_per_m2": 0.59, "asymmetry": 0.03}, "Si3": {"Vzz_1e21_V_per_m2": -1.98, "asymmetry": 0.01}, "O1": {"Vzz_1e21_V_per_m2": 12.1, "asymmetry": 0.0, "isotope": "17O", "quadrupole_coupling_size_MHz": 7.5, "highest_NQR_line_MHz": 2.25}, "O2": {"Vzz_1e21_V_per_m2": 8.69, "asymmetry": 0.11, "isotope": "17O", "quadrupole_coupling_size_MHz": 5.38, "highest_NQR_line_MHz": 1.61}, "O3": {"Vzz_1e21_V_per_m2": 4.71, "asymmetry": 0.05, "isotope": "17O", "quadrupole_coupling_size_MHz": 2.92, "highest_NQR_line_MHz": 0.875}, "O4": {"Vzz_1e21_V_per_m2": 0.23, "asymmetry": 0.13, "isotope": "17O", "quadrupole_coupling_size_MHz": 0.143, "highest_NQR_line_MHz": 0.043}, "O5": {"Vzz_1e21_V_per_m2": 5.4, "asymmetry": 0.33, "isotope": "17O", "quadrupole_coupling_size_MHz": 3.34, "highest_NQR_line_MHz": 0.982}, "O6": {"Vzz_1e21_V_per_m2": 8.67, "asymmetry": 0.12, "isotope": "17O", "quadrupole_coupling_size_MHz": 5.36, "highest_NQR_line_MHz": 1.6}, "O7": {"Vzz_1e21_V_per_m2": 8.73, "asymmetry": 0.11, "isotope": "17O", "quadrupole_coupling_size_MHz": 5.4, "highest_NQR_line_MHz": 1.62}, "O8": {"Vzz_1e21_V_per_m2": 5.41, "asymmetry": 0.33, "isotope": "17O", "quadrupole_coupling_size_MHz": 3.35, "highest_NQR_line_MHz": 0.985}, "O9": {"Vzz_1e21_V_per_m2": 4.71, "asymmetry": 0.0, "isotope": "17O", "quadrupole_coupling_size_MHz": 2.91, "highest_NQR_line_MHz": 0.874}, "O10": {"Vzz_1e21_V_per_m2": 4.73, "asymmetry": 0.04, "isotope": "17O", "quadrupole_coupling_size_MHz": 2.93, "highest_NQR_line_MHz": 0.878}, "O11": {"Vzz_1e21_V_per_m2": 5.41, "asymmetry": 0.32, "isotope": "17O", "quadrupole_coupling_size_MHz": 3.35, "highest_NQR_line_MHz": 0.985}, "O12": {"Vzz_1e21_V_per_m2": 14.1, "asymmetry": 0.02, "isotope": "17O", "quadrupole_coupling_size_MHz": 8.72, "highest_NQR_line_MHz": 2.62}}}, "structure": {"cell": {"a": 5.287, "b": 5.288, "c": 10.414, "alpha": 80.18, "beta": 85.44, "gamma": 60.01}, "sites": [["K", "1a", 0.0064, -0.0077, 0.0076], ["Ni", "1a", 0.0013, 0.4936, 0.5286], ["Ni", "1a", 0.3357, 0.8193, 0.5285], ["Ni", "1a", 0.663, 0.1576, 0.5289], ["Al", "1a", 0.3375, 0.3983, 0.7942], ["H", "1a", 0.9878, 0.8944, 0.3297], ["H", "1a", 1.0034, 0.0952, 0.7155], ["Si", "1a", 0.3304, 0.2477, 0.2595], ["Si", "1a", 0.6704, 0.7305, 0.7978], ["Si", "1a", 0.664, 0.5821, 0.2594], ["O", "1a", 0.0017, 0.1257, 0.6219], ["O", "1a", -0.0036, 0.4376, 0.1997], ["O", "1a", 0.3325, 0.1927, 0.415], ["O", "1a", 0.3357, 0.4564, 0.6245], ["O", "1a", 0.4311, 0.6322, 0.8529], ["O", "1a", 0.4942, 0.9357, 0.1993], ["O", "1a", 0.498, 0.4334, 0.2006], ["O", "1a", 0.5921, 0.0312, 0.8527], ["O", "1a", 0.6674, 0.7861, 0.6368], ["O", "1a", 0.6672, 0.5301, 0.4148], ["O", "1a", 0.9911, 0.4711, 0.8523], ["O", "1a", 0.995, 0.8627, 0.4231]], "relaxed_in": "r²SCAN+U (U = 2.4 eV on Ni)", "starting_structure": "a calculated one from the Materials Project"}, "ground_state": {"method": "r²SCAN+U", "program": "our DFT code", "energy_above_hull_meV_per_atom": 0, "magnetic_order": "ferromagnetic", "kind_of_order_is_decided_in_this_method": false}, "notes_on_the_results": {"notes": ["By Löwdin's projections, Al's p orbital along the axis of Vzz holds 0.41 electrons, and the two across it 0.41 each on average. These counts move charge from anions to cations, so they compare only between sites with like neighbours, and to about 0.03 electron. In our tests an imbalance of under 0.2 electron followed the gradient poorly.", "The gradient at Ni1, Ni2 and Ni3 is less sure than the known error says. In our repeats of gradients over 0.3 × 10²¹ V/m² that passed our other checks, our DFT code's and VASP's sizes differed by over a quarter at 17 of 48 sites of Ni and 12 of 44 of Ir, against 4% of all others.", "The remaining notes are on the crystal's structure and ground state.", "The magnetic order is undecided, since the lowest states are too close to rank with confidence."]}, "run_times": {"this_property": ["Our DFT code, r²SCAN+U single point with electric field gradients (22 atoms, 168 k-points, spin-polarised): 2.0 min on 16 vCPUs (Intel Xeon).", "Our DFT code, r²SCAN+U single point (22 atoms, 168 k-points, spin-polarised): 2.9 min on 16 vCPUs (Intel Xeon).", "Together these used 79 vCPU-minutes."]}}